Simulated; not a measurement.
{"formula": "HoPaSe4", "space_group": "C2/m", "property": "effective masses", "method": {"name": "r²SCAN+rVV10 without spin–orbit coupling or phonons, as the bare bands' conductivity masses, averaged over each edge's carriers at 300 K", "program": "Our DFT code and BoltzTraP2 26.3.1"}, "notes": ["The layers lie in the bc plane.", "A carrier's mass is the harmonic mean over directions.", "The distance to the next band is the least at one k-point, among the states within 0.1 eV of the edge.", "Real 4f levels, which are left out, can lie within the gap, and then take the place of a band edge.", "Values are capped at 50 mₑ. A heavier mass is only rough, and the interpolation's noise can make it far too light.", "In reality an actinide's 5f bands are much changed by spin–orbit coupling and by correlation, which are left out, so the figures for any edge that is made of them are only a rough guide.", "Coordinates of k are in the reciprocal axes of the conventional cell.", "The remaining notes are on the crystal's structure and ground state.", "Few compounds of Pa have been made, so a missing competing phase is likelier than usual.", "Ho is calculated as trivalent, with its 4f electrons held in the core, so their moment and levels are left out. Its PAW file is pslibrary's, regenerated with an added f projector that was set by agreement with VASP.", "The gap in r²SCAN+rVV10 is typically 20 to 30% too narrow, by our tests.", "With spin–orbit coupling a gap in r²SCAN+rVV10 is usually too narrow, so it needn't be nearer the real one than the gap without.", "The ground state's values with spin–orbit coupling are our DFT code's without it, plus the changes that VASP finds in r²SCAN, since our DFT code can't add it with our PAW files that hold 4f electrons in the core."], "caution": "Some of these results are doubtful; see the notes after them.", "structure": {"cell": {"a": 14.223, "b": 4.142, "c": 7.022, "beta": 120.06}, "sites": [["Ho", "2a", 0, 0, 0], ["Pa", "2d", 0, 0.5, 0.5], ["Se", "4i", 0.1244, 0, 0.7838], ["Se", "4i", 0.3781, 0, 0.7015]], "relaxed_in": "r²SCAN+rVV10", "starting_structure": "a calculated one from the Alexandria database"}, "values": {"electron_mass_mₑ": 6.4, "electron_masses_by_direction_mₑ": {"along b": 2.9, "at 2° from c": 8.5, "at 2° from the normal to the bc plane": "over 50"}, "electron_mass_within_layers_mₑ": 4.4, "electron_density_of_states_mass_mₑ": 11, "effective_density_of_conduction_states_at_300_K_per_cm3": 9.1e+20, "conduction_bottom_at": "zone-boundary point k = (0, 0, 0.5)", "distance_to_the_next_conduction_band_eV": 0.01, "hole_mass_mₑ": 0.66, "hole_masses_by_direction_mₑ": {"at 5° from the normal to the ab plane": 0.4, "along b": 0.64, "at 5° from a": 2.0}, "hole_mass_within_layers_mₑ": 0.59, "hole_density_of_states_mass_mₑ": 0.79, "effective_density_of_valence_states_at_300_K_per_cm3": 1.8e+19, "valence_top_at": "zone-boundary point k = (1, 0, −0.5)", "distance_to_the_next_valence_band_eV": 0.69}, "ground_state": {"method": "r²SCAN+rVV10", "program": "our DFT code", "energy_above_hull_meV_per_atom": 22, "magnetic_order_without_4f_moments": "none"}, "notes_on_the_results": {"notes": ["The conduction band comes within 0.02 eV of its bottom at the zone-boundary point k = (1, 0, −0.5) too.", "Electrons, whose edge lies at the zone-boundary point k = (0, 0, 0.5): 2.94 mₑ along b, 8.54 at 2° from c and 100 at 2° from the normal to the bc plane, with a harmonic mean of 6.42. Within the layers the mass runs from 2.94 mₑ along b to 8.55 along c, with a harmonic mean of 4.38. Their band comes within 0.02 eV of that edge at the zone-boundary point k = (1, 0, −0.5), where the gap counts as direct. Their density-of-states mass, with all bands and valleys, is 11.0 mₑ. At the edge's own wavevector, the next band lies 0.20 eV higher. Among the states within 0.1 eV of the edge, that vertical distance falls to about 0.01 eV.", "HSE06 puts the conduction bottom at zone-boundary point k = (0.5, 0.5, 0), so the electrons' masses may differ from these.", "The remaining notes are on the crystal's structure and ground state.", "The ground state's band edges weren't searched for again with spin–orbit coupling, so its gap with that may be too wide."], "on_the_method": {"known_error": "We have no test on bands as narrow as its electrons', whose masses depend strongly on the functional, and whose real carriers often hop as small polarons."}}, "run_times": {"this_property": ["Our DFT code, r²SCAN+rVV10 single point with band energies, 2 runs (6 atoms, 48 k-points): 8 s (bands at 1 k-point) and 20 s (bands at 85 k-points) on 4 vCPUs (Intel Xeon).", "Our DFT code, r²SCAN+rVV10 single point with band energies, 4 runs (6 atoms, 48 k-points): from 5 s (bands at 264 k-points) to 12 s (bands at 320 k-points) on 16 vCPUs, summing to 38 s.", "BoltzTraP2, band interpolation and Boltzmann transport (6 atoms, 7 bands, 599 irreducible k-points): 6 s on 4 vCPUs (AMD EPYC).", "Together these used 12 vCPU-minutes."]}}